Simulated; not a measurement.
{"formula": "SnSe", "space_group": "Cmcm", "property": "band gap under pressure", "method": {"name": "r²SCAN+rVV10, from cells of slightly less and more volume with the shape and atoms relaxed, at 0 K", "program": "dft", "known_error": "In our tests of r²SCAN on nine mostly stiff crystals without moments, the gap's dE/d ln V was on average 1.0 eV from the measured one and its dE/dP 7 meV per GPa, though a soft crystal's error per GPa can be many times that."}, "notes": ["Its molecules, chains or layers are only weakly bound to one another, so the modulus, and any slope per GPa, is rough.", "The slopes leave out spin–orbit coupling, which can change them.", "The remaining notes are on the crystal's structure and ground state.", "A real form can lie above another if it is made at high pressure or temperature. DFT can also misrank two forms, as r²SCAN puts rutile above anatase, and hcp Co above bcc."], "caution": "Some of these results are doubtful; see the notes after them.", "structure": {"cell": {"a": 4.249, "b": 11.787, "c": 4.224}, "sites": [["Sn", "4c", 0, 0.1252, 0.25], ["Se", "4c", 0, 0.3547, 0.25]], "relaxed_in": "r²SCAN+rVV10", "starting_structure": "a measured one from the Crystallography Open Database"}, "values": {"gap_slope_with_pressure_meV_per_GPa": -96.0, "gap_slope_with_log_volume_eV": 3.33, "least_direct_gap_slope_with_log_volume_eV": 2.78, "hydrostatic_bulk_modulus_GPa": 34.7}, "measured": ["Measured on SnSe (alpha-SnSe, GeS type, orthorhombic Pnma): bulk modulus 31.1 GPa (synchrotron powder XRD in DAC).", "Measured on SnSe (Pnma): bulk modulus 31 GPa (isothermal)."], "ground_state": {"method": "r²SCAN+rVV10", "program": "dft", "energy_above_hull_meV_per_atom": 20, "band_gap_eV": 0.29, "band_gap_with_spin_orbit_eV": 0.26, "magnetic_order": "none"}, "notes_on_the_results": {"notes": ["With 1% less and more volume (steps of 0.01 in ln V), and the shape and atoms relaxed, the pressure changes by +0.36 and −0.34 GPa, which is a bulk modulus of 34.7 GPa. Each 1% of volume changes a by 0.20%, b by 0.53% and c by 0.27%.", "The r²SCAN+rVV10 gap changes by −33 meV when squeezed and by +34 meV when stretched, so dE/d ln V is 3.33 eV and dE/dP is −96.0 meV per GPa.", "The least direct gap changes by −28 meV when squeezed and by +28 meV when stretched, so its dE/d ln V is 2.78 eV and its dE/dP is −80.1 meV per GPa.", "Its elastic constants didn't settle whether the structure is mechanically stable, and these results are for it with its symmetry kept.", "The remaining notes are on the crystal's structure and ground state.", "The crystal lies 20 meV per atom above another structure of this formula, one from the Materials Project in space group Pnma.", "In r²SCAN+rVV10, a gap as narrow as this crystal's is often half the real one, or less."]}, "run_times": {"this_property": ["r²SCAN+rVV10 relaxation in a fixed cell, 2 runs (4 atoms, 420 k-points, 1 step): 8 to 9 s each on 4 vCPUs (AMD EPYC).", "r²SCAN+rVV10 relaxation in a fixed cell, 4 runs (4 atoms, 420 k-points): from 4 s (1 step) to 12 s (3 steps) on 16 vCPUs (AMD EPYC), summing to 37 s.", "r²SCAN+rVV10 single point with band energies, 3 runs (4 atoms): from 6 s (200 k-points, bands at 189 k-points) to 7 s (216 k-points, bands at 205 k-points) on 4 vCPUs (AMD EPYC), summing to 20 s.", "Together these used 12 vCPU-minutes."]}}